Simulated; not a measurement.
{"material": "amorphous Ge₃₁Ga₉Se₃₃Te₂₇", "family": "selector and phase-change alloys", "design": {"base": "Se", "second": "Ge", "second_percent": 31, "third": "Ga", "third_percent": 9, "fourth": "Te", "fourth_percent": 27}, "nominal_atomic_percent": {"Ga": 9.0, "Ge": 31.0, "Se": 33.0, "Te": 27.0}, "method": "One cell of this glass, which learned potentials quenched from the melt and DFT then relaxed. One cell's values scatter about the glass's. The melts were cooled under a load, which was chosen to bring six trial glasses near their measured densities. So fast a quench leaves more disorder than a real glass has, and the composition may really crystallise or unmix. VASP then calculated the cells in r²SCAN+rVV10 at one k-point, without spin. A cell counts as relaxed if no force is over 0.15 eV/Å. A learned potential proposes how the ions follow a strain or a field, and directions in which it slides are pinned. That can leave one cell's modulus a fifth too high. The moduli are Voigt's averages, an upper bound. Neighbours are counted within 0.4 Å of the sum of their covalent radii but not across four-membered rings, and their means are over the atoms. The mean bond length averages each kind of bond's median. The formation energy is from the elements' crystals and molecules, whose runs had their own cutoff and k-meshes, with no correction. The electrons' responses are plain r²SCAN's. The spectrum is of independent electrons on a finer mesh, with the empty bands raised by HSE06's shift. Tauc's line is fitted where α is 100,000 to 400,000 per cm. The index is at 1550 nm, from that spectrum alone. The index leaves out the defects' absorption, below the Tauc gap or under 0.25 eV in r²SCAN. A nearly gapless cell's index can be a fifth from the others'.", "check_against_measurements": {"summary": "Against measurements on chalcogenide films and glasses, this method's mean error, and its root-mean-square error in a change, were: density 3% low and 4% (32 cases, and 1 with no value); Young's modulus 14% low and 20% (32 cases); index 7% high and 11% (18 cases); dielectric constant κ 4% high and 24% (8 cases, and 2 with no value); Tauc gap 22% low and 29% (27 cases). Over amorphous materials of all sorts, they were 1% high and 2% for 50 bond lengths, and 1% high and 13% for 53 coordination numbers. Between like materials the Tauc gap did no better than predicting no change. There were too few cases to judge dielectric constant κ. No formation energy or thermal conductivity was compared.", "properties": {"density": {"bar": "met", "least_change_taken_as_resolved": "10%"}, "Young's modulus": {"bar": "missed, with an error in a change of 20%, against a bar of 13% and 44% for predicting no change", "least_change_taken_as_resolved": "22%"}, "refractive index": {"bar": "missed, with an error in a change of 11%, against a bar of 3.5% and 22% for predicting no change", "least_change_taken_as_resolved": "13%"}, "mean bond length": {"bar": "missed, with an error in a change of 2.7% among films, against a bar of 2% and 22% for predicting no change", "least_change_taken_as_resolved": "4%"}, "mean coordination number": {"bar": "missed, with an error in a change of 13% (15% among films), against a bar of 10% and 69% for predicting no change", "least_change_taken_as_resolved": "17%"}}, "failed": {"Tauc gap, between like materials": "an error in a change of 29%, against a bar of 9% and 24% for predicting no change"}}, "atoms_in_the_cell": {"Ga": 8, "Ge": 31, "Se": 33, "Te": 27}, "density_g_per_cm3": 4.965, "youngs_modulus_gpa": 22.42, "mean_coordination": 2.889, "mean_bond_length_angstrom": 2.531, "formation_energy_ev_per_atom": -0.151, "static_dielectric_constant": 15.829, "refractive_index": 3.445, "tauc_gap_ev": 0.701, "bulk_modulus_gpa": 16.376, "shear_modulus_gpa": 8.814, "electronic_dielectric_constant": 10.004, "hse06_gap_between_levels_at_gamma_ev": 0.75, "failures": [], "structure_from_the_learned_potential": {"cubic_cell_side_angstrom": 14.268, "positions_angstrom": {"Ga": [[1.338, 2.79, 2.264], [7.193, 0.117, 13.704], [0.781, 11.352, 13.601], [2.457, 14.173, 3.321], [12.979, 3.841, 14.228], [6.2, 11.663, 9.367], [10.922, 11.251, 0.38], [3.988, 9.556, 13.786]], "Ge": [[6.305, 3.81, 12.952], [2.522, 6.45, 8.584], [6.124, 8.521, 10.087], [12.582, 11.389, 6.653], [8.399, 12.519, 2.589], [3.035, 10.492, 2.757], [1.857, 8.289, 2.299], [5.193, 2.45, 2.335], [2.113, 1.405, 13.226], [7.419, 0.647, 9.888], [9.976, 6.879, 4.742], [5.979, 6.687, 0.999], [11.762, 0.076, 5.649], [12.409, 8.134, 6.196], [9.362, 10.312, 10.893], [5.124, 0.592, 10.791], [9.506, 3.221, 5.262], [1.905, 8.766, 10.908], [13.105, 1.481, 11.284], [13.375, 8.297, 8.445], [5.441, 9.854, 3.172], [12.544, 3.148, 3.998], [5.242, 3.543, 8.522], [0.047, 13.245, 9.322], [0.154, 7.177, 13.492], [4.752, 6.286, 3.201], [9.1, 0.658, 2.898], [8.468, 6.782, 12.377], [10.244, 12.807, 11.605], [10.696, 3.973, 12.365], [13.98, 4.845, 10.056]], "Se": [[0.549, 3.387, 12.775], [4.947, 13.978, 12.937], [5.817, 7.962, 4.544], [13.646, 9.873, 5.159], [12.641, 6.998, 10.204], [8.154, 5.793, 1.428], [13.878, 4.454, 2.085], [2.188, 11.983, 4.338], [4.05, 13.234, 9.357], [8.418, 4.32, 11.619], [8.781, 0.705, 11.881], [11.51, 13.277, 13.612], [12.484, 10.485, 8.884], [11.727, 5.827, 13.47], [10.12, 8.76, 6.28], [2.731, 7.57, 0.16], [3.707, 10.133, 11.486], [13.853, 13.398, 6.401], [7.696, 12.247, 0.341], [5.603, 9.87, 7.992], [14.241, 9.389, 12.23], [3.08, 11.527, 0.583], [11.68, 3.451, 10.261], [10.307, 11.121, 2.7], [7.98, 13.057, 8.598], [2.191, 6.387, 11.026], [12.296, 6.198, 4.891], [4.833, 0.244, 3.098], [11.137, 2.293, 13.961], [10.314, 3.97, 3.184], [8.106, 1.296, 4.985], [6.925, 10.713, 11.489], [2.395, 6.49, 3.732]], "Te": [[1.264, 1.81, 4.695], [7.626, 2.174, 1.089], [3.421, 3.58, 0.809], [0.806, 5.056, 7.356], [10.299, 9.228, 13.192], [7.763, 2.77, 8.435], [4.317, 3.103, 11.006], [11.44, 2.37, 6.842], [6.387, 9.288, 0.715], [9.364, 7.885, 2.352], [0.689, 1.587, 9.349], [4.707, 14.252, 6.965], [11.853, 0.522, 3.048], [6.78, 11.627, 4.472], [8.71, 7.65, 9.806], [5.073, 6.122, 8.011], [11.659, 13.934, 9.659], [13.548, 11.052, 1.463], [10.236, 12.305, 6.086], [13.509, 8.24, 1.704], [0.867, 0.396, 1.192], [5.673, 4.12, 4.266], [8.612, 5.363, 6.418], [1.043, 13.298, 11.96], [1.727, 9.058, 8.26], [3.438, 2.344, 6.982], [5.616, 6.437, 12.616]]}}, "structure_relaxed_by_dft": {"cubic_cell_side_angstrom": 14.364, "positions_angstrom": {"Ga": [[1.323, 2.664, 2.413], [7.207, 0.21, 13.721], [0.896, 11.402, 13.705], [2.586, 14.162, 3.195], [13.14, 3.847, 0.18], [6.312, 11.871, 9.303], [10.118, 11.47, 0.134], [4.122, 9.589, 13.839]], "Ge": [[6.865, 3.614, 12.485], [2.43, 6.483, 8.59], [6.112, 8.706, 9.997], [12.62, 11.352, 6.794], [8.612, 12.747, 2.741], [3.173, 10.514, 2.72], [2.033, 8.329, 2.269], [5.081, 2.488, 2.162], [2.203, 1.579, 13.402], [7.393, 0.838, 9.994], [9.956, 6.862, 4.892], [6.129, 6.614, 0.975], [11.708, 14.305, 5.866], [12.481, 8.067, 6.316], [9.334, 10.6, 10.501], [5.083, 0.643, 10.864], [9.46, 3.09, 5.361], [1.995, 8.784, 11.028], [13.174, 1.427, 11.487], [13.39, 8.291, 8.602], [5.587, 9.865, 3.093], [12.629, 2.94, 4.251], [5.116, 3.651, 8.71], [0.031, 13.244, 9.503], [0.216, 7.123, 13.589], [4.872, 6.28, 3.154], [9.382, 0.901, 2.711], [8.269, 7.761, 12.356], [10.136, 12.984, 11.646], [10.991, 4.319, 12.536], [14.164, 4.812, 10.199]], "Se": [[0.5, 3.446, 12.931], [4.976, 14.05, 13.001], [5.907, 7.967, 4.505], [13.728, 9.847, 5.317], [12.808, 6.992, 10.423], [8.315, 5.79, 1.466], [13.919, 4.286, 2.39], [2.304, 12.017, 4.283], [4.154, 13.326, 9.357], [8.851, 5.2, 12.114], [8.805, 0.907, 11.97], [11.503, 13.198, 13.645], [12.394, 10.43, 9.012], [12.109, 6.013, 13.853], [10.19, 8.743, 6.405], [2.932, 7.606, 0.155], [3.807, 10.169, 11.536], [13.839, 13.393, 6.64], [7.748, 12.437, 0.414], [5.797, 10.069, 7.893], [0.103, 9.4, 12.371], [3.224, 11.561, 0.543], [11.89, 3.51, 10.469], [10.313, 11.059, 2.485], [8.104, 13.376, 8.673], [2.264, 6.399, 11.046], [12.259, 6.131, 4.995], [4.926, 0.216, 2.764], [11.147, 2.559, 14.117], [10.452, 3.8, 3.333], [8.141, 1.187, 4.866], [6.969, 10.915, 11.435], [2.516, 6.476, 3.673]], "Te": [[1.409, 1.552, 4.771], [7.314, 2.499, 0.727], [3.195, 3.673, 0.868], [0.672, 5.05, 7.453], [10.453, 9.442, 12.798], [7.729, 3.183, 8.93], [3.917, 2.964, 11.038], [11.217, 2.196, 7.108], [6.54, 9.228, 0.614], [9.398, 7.868, 2.509], [0.616, 1.506, 9.444], [5.022, 0.145, 7.101], [12.082, 0.316, 3.33], [6.786, 11.726, 4.4], [8.77, 7.891, 9.712], [4.95, 6.231, 7.996], [11.74, 13.992, 9.784], [13.631, 11.091, 1.348], [10.258, 12.15, 6.1], [13.79, 8.349, 1.73], [0.878, 0.359, 1.163], [5.679, 4.03, 4.175], [8.502, 5.278, 6.404], [1.192, 13.366, 12.063], [1.646, 9.107, 8.423], [3.56, 2.371, 6.947], [5.356, 5.784, 13.01]]}}, "run_times": ["melt and quench on a learned NEP in LAMMPS, and an anneal on PET-MAD-S 1.6, 6 runs (96 to 101 atoms): 693 to 752 s each on 4 vCPUs (Intel Xeon).", "r²SCAN+rVV10 relaxation in VASP, 6 runs (96 to 101 atoms): 620 to 1,732 s each on 16 vCPUs (AMD EPYC, Intel Xeon).", "r²SCAN response to a field in VASP, 4 runs (96 to 101 atoms): 2,425 to 6,991 s each on 16 vCPUs (AMD EPYC, Intel Xeon).", "r²SCAN+rVV10 force constants in VASP, 3 runs (96 to 101 atoms): 603 to 810 s each on 16 vCPUs (AMD EPYC, Intel Xeon).", "r²SCAN+rVV10 elastic constants in VASP, 6 runs (96 to 101 atoms): 949 to 1,571 s each on 16 vCPUs (AMD EPYC, Intel Xeon).", "HSE06 levels in VASP, 4 runs (96 to 101 atoms): 174 to 345 s each on 16 vCPUs (AMD EPYC).", "r²SCAN optical spectrum in VASP, 4 runs (96 to 101 atoms): 728 to 965 s each on 16 vCPUs (AMD EPYC).", "r²SCAN+rVV10 force constants in VASP, with no result: 317 s on 16 vCPUs (Intel Xeon)."]}